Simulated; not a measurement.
{"formula": "BaCuP2", "space_group": "P2/m", "property": "Bader charges", "method": {"name": "r²SCAN, with Bader's analysis of the density", "program": "our DFT code", "known_error": "In our tests on over 100 crystals, our DFT code's and VASP's mean charges of an element differed by 0.01 e in the median, and by about 0.3 e at most, in perchlorates, where our DFT code's match a calculation with all the electrons."}, "notes": ["Sites are numbered by element in the order of the structure's list, and are given only where an element's atoms differ by 0.05 e or more.", "A Bader charge is not an oxidation state: in a salt it's usually smaller, and in an alloy it also counts how the atoms share the space.", "Our own script averages the atoms' charges, and gives any maximum of the density on a bond between two like atoms of a non-metal or metalloid to those atoms.", "Electrons between the atoms, as in an electride, count as an atom's unless the density has a maximum there."], "structure": {"cell": {"a": 4.989, "b": 4.113, "c": 9.28, "beta": 99.18}, "sites": [["Ba", "1a", 0, 0, 0], ["Ba", "1h", 0.5, 0.5, 0.5], ["Cu", "2m", 0.393, 0, 0.7771], ["P", "2m", 0.0147, 0, 0.614], ["P", "2n", 0.483, 0.5, 0.8796]], "relaxed_in": "r²SCAN", "starting_structure": "a calculated one from the Alexandria database"}, "values": {"mean_charges_e": {"Ba": 1.36, "Cu": 0.08, "P": -0.72}, "charges_of_unlike_sites_e": {"P1": -0.68, "P2": -0.75}, "mean_basin_volumes_Å3": {"Ba": 26.1, "Cu": 15.6, "P": 26.1}}, "ground_state": {"method": "r²SCAN", "program": "our DFT code", "energy_above_hull_meV_per_atom": 103, "magnetic_order": "none"}, "run_times": {"this_property": ["Our DFT code, r²SCAN single point with Bader charges (8 atoms, 500 k-points): 11 s on 16 vCPUs (Intel Xeon)."]}}